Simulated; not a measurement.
{"formula": "Cs3RbMg2Br8", "space_group": "P-3m1", "property": "orbital make-up of the electronic states", "method": {"name": "r²SCAN+rVV10, with Löwdin's projections of the states", "program": "our DFT code", "known_error": "In our tests on 61 crystals, our DFT code and VASP agreed within 0.05 eV on a centre and 1 point on a share nine times in ten, but another choice of orbitals often changes a share by 10 to 60% of itself, and typically moves a centre by 0.1 eV, or by 0.3 for an early metal's d and 0.7 for a metal's p."}, "notes": ["Our DFT code projects the states on free atoms' orbitals, made orthogonal by Löwdin's method, and our own script averages over energy, so counts and shares are approximate.", "A shell's centre is the mean energy of the middle 80% of its filled states, over all its element's atoms, and its marks are the means around their 10% and 90% points. Its count includes its share of the bonds, so a formally empty shell has one too.", "Energies are from the valence-band top, and states are counted down to −17 eV. A shell may have gaps between its marks, so its centre is a mean and needn't be a level. Weight in a distant band can pull a mark far out, and the centre too.", "The shares of the highest filled and the lowest empty state are means over any states that are degenerate with them. Those within 0.3 eV can differ, since a flatter band nearby can outweigh that state.", "The empty d shell of Cs isn't projected on, so the other atoms' shares take in part of that weight.", "These states are calculated without spin–orbit coupling, which would split Br 4p, Cs 5p and Rb 4p.", "The remaining notes are on the crystal's structure and ground state.", "The gap of a halide in r²SCAN+rVV10 is typically 25 to 35% too narrow, by our tests."], "caution": "Some of these results are doubtful; see the notes after them.", "structure": {"cell": {"a": 7.968, "c": 10.24}, "sites": [["Cs", "1a", 0, 0, 0], ["Cs", "2d", "1/3", "2/3", 0.3864], ["Rb", "1b", 0, 0, 0.5], ["Mg", "2d", "1/3", "2/3", 0.8149], ["Br", "2d", "1/3", "2/3", 0.0521], ["Br", "6i", 0.1713, 0.8287, 0.7083]], "relaxed_in": "r²SCAN+rVV10", "starting_structure": "a calculated one from the Alexandria database"}, "values": {"filled_shells": {"Cs 5p": {"electrons_per_atom": 6.0, "centre_eV": -6.66, "lower_mark_eV": -6.8, "upper_mark_eV": -6.4}, "Rb 4p": {"electrons_per_atom": 6.0, "centre_eV": -8.95, "lower_mark_eV": -9.0, "upper_mark_eV": -8.9}, "Br 4p": {"electrons_per_atom": 5.8, "centre_eV": -0.84, "lower_mark_eV": -1.9, "upper_mark_eV": -0.1}}, "shares_within_0.3_eV_of_the_valence_band_top_percent": {"Br 4p": 99, "the rest": 1}, "shares_within_0.3_eV_of_the_conduction_band_bottom_percent": {"Br 4p": 3, "the rest": 97}, "shares_of_the_highest_filled_state_percent": {"Br 4p": 99, "the rest": 1}, "shares_of_the_lowest_empty_state_percent": {"Br 4p": 1, "the rest": 99}}, "ground_state": {"method": "r²SCAN+rVV10", "program": "our DFT code", "energy_above_hull_meV_per_atom": 80, "magnetic_order": "none"}, "notes_on_the_results": {"notes": ["The highest energy at which Cs 5p holds most of the states is −6.39 eV, and the next band begins 3.55 eV above that. The highest energy at which Rb 4p holds most of the states is −8.89 eV, and the next band begins 2.05 eV above that.", "The rest of the states lies in shells that aren't named, such as most elements' outer s, or in no orbital, as between the atoms. At the conduction-band bottom it is so large that the named shells are a poor description. Most metals' empty p shells aren't projected on, so their neighbours' counts and shares take in part of that weight."]}, "run_times": {"this_property": ["Our DFT code, r²SCAN+rVV10 single point with density of states (14 atoms, 48 k-points, 384-point k-mesh for the density of states): 18 s on 16 vCPUs (Intel Xeon)."]}}